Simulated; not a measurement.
{"formula": "NiRh4Pd", "space_group": "P4/mmm", "property": "plasma frequency and Fermi velocity", "method": {"name": "r²SCAN", "program": "The DFT code and BoltzTraP2 26.3.1", "known_error": "In our tests on 28 metals, its plasma frequencies missed the measured ones by 13% in the median and were mostly too high, most of all in the magnets Fe and FeSn, at 1.7 and 2.6 times the measured."}, "notes": ["BoltzTraP2 interpolated the bands from 10710 irreducible k-points. The sums over the Fermi surface are at 300 K, without spin–orbit coupling. The plasma frequency is Drude's, unscreened. All electrons are taken to have one mean free path λ, which isn't calculated. Correlations that make electrons heavier are left out.", "These are the figures of the magnetic order that is given, and can change much with that order.", "The remaining notes are on the crystal's structure and ground state.", "r²SCAN can give a metal moments that are too large, or that the real one lacks, and can choose the wrong order."], "caution": "The crystal's structure or ground state is in some doubt; see the notes after the results.", "values": {"plasma_frequency_eV": 6.48, "rms_fermi_velocity_1e5_m_per_s": 3.95, "resistivity_times_mean_free_path_1e-16_ohm_m2": 5.21, "lowest_plasma_frequency_eV": 5.65, "highest_plasma_frequency_eV": 6.85, "resistivity_times_mean_free_path_along_best_axis_1e-16_ohm_m2": 4.58, "resistivity_times_mean_free_path_along_worst_axis_1e-16_ohm_m2": 7.23, "spin_polarisation_of_current_percent": -16}, "structure": {"cell": {"a": 2.684, "c": 11.266}, "sites": [["Ni", "1a", 0, 0, 0], ["Rh", "2g", 0, 0, 0.3225], ["Rh", "2h", 0.5, 0.5, 0.1572], ["Pd", "1d", 0.5, 0.5, 0.5]], "relaxed_in": "r²SCAN", "starting_structure": "a calculated one from the Alexandria database"}, "ground_state": {"method": "r²SCAN", "program": "dft", "energy_above_hull_meV_per_atom": 71, "magnetic_order": "ferromagnetic", "kind_of_order_is_decided_in_this_method": false}, "notes_on_the_results": {"notes": ["The plasma frequency is 6.85 eV in the ab plane and 5.65 along c, with a root mean square of 6.48.", "The resistivity times λ is 4.58 × 10⁻¹⁶ Ω m² in the ab plane and 7.23 along c, with a harmonic mean of 5.21.", "The mean plasma frequency is 4.19 eV for the majority spin and 4.94 eV for the minority spin, which add in squares. In these sums the two spins have 0.77 and 0.62 states per eV and atom, with root-mean-square velocities of 3.42 and 4.52 × 10⁵ m/s. With one relaxation time, the current's spin polarisation is 16%, in favour of the minority spin.", "The remaining notes are on the crystal's structure and ground state.", "The magnetic order is undecided, since the lowest states are too close to rank with confidence."]}, "run_times": {"this_property": ["r²SCAN single point with band energies, 38 runs (6 atoms, 1,296 k-points, spin-polarised): from 13 s (bands at 489 k-points) to 50 s (bands at 571 k-points) on 16 vCPUs, summing to 13 min.", "BoltzTraP2, band interpolation and Boltzmann transport, 4 runs (6 atoms): from 18 s (28 bands, 225 irreducible k-points) to 42 s (29 bands, 1,467 irreducible k-points) on 4 vCPUs (Intel Xeon), summing to 1.7 min.", "BoltzTraP2, band interpolation and Boltzmann transport, 2 runs (6 atoms, 29 bands): 2.0 min (3,996 irreducible k-points) and 13 min (10,710 irreducible k-points) on 32 vCPUs.", "Together these used 12 vCPU-hours."]}}